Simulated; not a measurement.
{"formula": "C6H4Cl2", "space_group": "P2_1/c", "property": "electric field gradients and quadrupole couplings", "method": {"name": "r²SCAN+rVV10", "program": "dft", "known_error": "In our tests on 74 crystals, 83 quadrupole couplings of various elements lay typically 10% from the measured ones, and within 25% four times in five, though small ones can be far off."}, "notes": ["The gradients are for atoms at rest. Vzz is the tensor's principal value of largest size. A coupling is the size of eQVzz/h, for the isotope's tabulated quadrupole moment Q (Stone, IAEA, INDC(NDS)-0833, 2021). A site's number counts its element's sites in the structure's order.", "Our tests had no ²H. Where water or a CH₃, NH₃ or NH₄ group turns, a measured coupling is an average, and can be far smaller.", "The remaining notes are on the crystal's structure and ground state.", "In a crystal of molecules, the gap in r²SCAN+rVV10 was typically 35 to 45% narrower than by G₀W₀ in our tests."], "structure": {"cell": {"a": 3.82, "b": 5.618, "c": 13.85, "beta": 100.03}, "sites": [["C", "4e", 0.0101, 0.0669, 0.0975], ["C", "4e", 0.1496, 0.7152, 0.4776], ["C", "4e", 0.158, 0.6466, 0.5742], ["H", "4e", 0.0174, 0.1177, 0.1732], ["H", "4e", 0.2669, 0.6183, 0.9602], ["Cl", "4e", 0.3603, 0.6682, 0.1683]], "relaxed_in": "r²SCAN+rVV10", "starting_structure": "a measured one from the Crystallography Open Database"}, "values": {"sites": {"C1": {"Vzz_1e21_V_per_m2": 2.6, "asymmetry": 0.19}, "C2": {"Vzz_1e21_V_per_m2": 2.54, "asymmetry": 0.18}, "C3": {"Vzz_1e21_V_per_m2": -3.48, "asymmetry": 0.78}, "H1": {"Vzz_1e21_V_per_m2": 2.85, "asymmetry": 0.07, "isotope": "2H", "quadrupole_coupling_size_MHz": 0.197, "highest_NQR_line_MHz": 0.151}, "H2": {"Vzz_1e21_V_per_m2": 2.88, "asymmetry": 0.07, "isotope": "2H", "quadrupole_coupling_size_MHz": 0.199, "highest_NQR_line_MHz": 0.153}, "Cl": {"Vzz_1e21_V_per_m2": 34.7, "asymmetry": 0.09, "Vzz_axis": "towards a neighbouring C", "isotope": "35Cl", "quadrupole_coupling_size_MHz": 68.5, "highest_NQR_line_MHz": 34.3}}}, "ground_state": {"method": "r²SCAN+rVV10", "program": "dft", "energy_above_hull_meV_per_atom": 184, "magnetic_order": "none"}, "notes_on_the_results": {"notes": ["Among the atoms of Cl, Vzz lies along 2 different directions.", "By Löwdin's projections, Cl's p orbital along the axis of Vzz holds 1.28 electrons, and the two across it 1.94 each on average. These counts move charge from anions to cations, so they compare only between sites with like neighbours, and to about 0.03 electron. In our tests such counts followed large changes of a gradient, but not always those of about 10%.", "The remaining notes are on the crystal's structure and ground state.", "Its volume ends 9% smaller than in the measured structure from which it began. The calculation leaves out thermal and zero-point expansion."]}, "run_times": {"this_property": ["r²SCAN+rVV10 single point with electric field gradients (24 atoms, 140 k-points): 6 s on 16 vCPUs (AMD EPYC).", "r²SCAN+rVV10 single point (24 atoms, 140 k-points): 14 s on 16 vCPUs (AMD EPYC).", "Together these used 5.3 vCPU-minutes."]}}